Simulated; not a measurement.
{"series": "NH₃ splitting across the bonds of amorphous La₂Hf₂O₇", "what_changes": "the bond", "about": "These values are gathered from the members' own records, and the series may have further members that aren't given here. A pair of members is compared in the methods that have both. The methods disagree on it if two put it in opposite orders, each by more than any stated margin, and it's otherwise too close to tell if one is within that margin. Signs are counted likewise. A percentage is null where the mean size is within the margin. Agreement between methods doesn't show that they're right.", "quantities": [{"quantity": "a typical energy of reaction, in eV", "methods_and_checks": ["Plane-wave PAW DFT in VASP 6.6.1, at Γ, in periodic amorphous cells with no surface, which a learned potential quenched or annealed and DFT relaxed. The learned potential PET-MAD searched the bonds, and r²SCAN+rVV10 repeated a few. The other methods are single points at its structures. A molecule H–Y splits across a bond M–X, to give M–Y and X–H. It reacts, with no second one to help it, and energies have no zero-point term. A top is a path's highest saddle, and its barrier counts from the lowest minimum found before it, inside the film. A lowest value is among the few bonds that DFT repeated, and a typical one is a mean over about three near the potential's median. Energies over the free gas include the strain of making room in a cell of fixed volume, which a surface would spare, and which can outweigh the bonds' own energies in a dense film or for a large molecule. At a metal, Y usually ends among several cations, of which M is only one and needn't be the nearest, so a film's different bonds can give much the same products. In a silicate X may have no second Si, so that the reaction there cuts no bridge between two Si. These reactions missed our thin check against measurements: the lowest energies of reaction were about 1.1 eV (530%) too low, the measured ones lay between our lowest and typical ones, and one of three orders was wrong. In small molecules all four functionals put such tops about 0.2 eV (15%) under CCSD(T)'s, so their agreement doesn't bound the error. A typical value is also unsure by about 0.2 eV (11 to 27%), from the choice of bonds. In films with a metal, a harder search moved values by up to 0.4 eV (about half their size), and a large molecule's typical ones by far more."], "members": [{"member": "Hf–O", "note": "It's over 1 bond. M and X stay bonded.", "r²SCAN+rVV10": 1.77, "r²SCAN": 2.11, "rev-vdW-DF2": 1.91, "PBE0-D3(BJ)": 1.67}, {"member": "La–O", "note": "It's over 3 bonds. M and X stay bonded at 2 of them. A doubt at one of them: With the gas taken from the path's start, the film relaxes to a form 0.88 eV over its first, so energies over the bare film may be too high by as much, and the barrier off by as much. A doubt at one of them: It isn't known whether the film goes back to what it was once the gas is taken away.", "r²SCAN+rVV10": 1.09, "r²SCAN": 1.44, "rev-vdW-DF2": 1.26, "PBE0-D3(BJ)": 1.02}], "agreement": {"margin": 0.1, "all methods": {"on_each_member's_sign": {"agree": 2, "disagree": 0}, "on_each_pair's_order": {"agree": 1, "disagree": 0}}, "r²SCAN against r²SCAN+rVV10": {"on_each_member's_sign": {"agree": 2, "disagree": 0}, "on_each_pair's_order": {"agree": 1, "disagree": 0}, "mean_difference": 0.345, "mean_absolute_difference_as_percent_of_the_mean_size": 24.1, "mean_absolute_difference_in_changes_between_members_as_percent_of_their_mean_size": 1.5}, "rev-vdW-DF2 against r²SCAN+rVV10": {"on_each_member's_sign": {"agree": 2, "disagree": 0}, "on_each_pair's_order": {"agree": 1, "disagree": 0}, "mean_difference": 0.155, "mean_absolute_difference_as_percent_of_the_mean_size": 10.8, "mean_absolute_difference_in_changes_between_members_as_percent_of_their_mean_size": 4.4}, "PBE0-D3(BJ) against r²SCAN+rVV10": {"on_each_member's_sign": {"agree": 2, "disagree": 0}, "on_each_pair's_order": {"agree": 1, "disagree": 0}, "mean_difference": -0.085, "mean_absolute_difference_as_percent_of_the_mean_size": 5.9, "mean_absolute_difference_in_changes_between_members_as_percent_of_their_mean_size": 4.4}}}]}